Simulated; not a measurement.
{"formula": "Ti4SiN2", "space_group": "Cmcm", "property": "Bader charges", "method": {"name": "r²SCAN, with Bader's analysis of the density", "program": "our DFT code", "known_error": "In our tests on over 100 crystals, our DFT code's and VASP's mean charges of an element differed by 0.01 e in the median, and by about 0.3 e at most, in perchlorates, where our DFT code's match a calculation with all the electrons."}, "notes": ["Sites are numbered by element in the order of the structure's list, and are given only where an element's atoms differ by 0.05 e or more.", "A Bader charge is not an oxidation state: in a salt it's usually smaller, and in an alloy it also counts how the atoms share the space.", "Our own script averages the atoms' charges, and gives any maximum of the density on a bond between two like atoms of a non-metal or metalloid to those atoms.", "Electrons between the atoms, as in an electride, count as an atom's unless the density has a maximum there."], "values": {"mean_charges_e": {"Ti": 1.38, "Si": -1.77, "N": -1.88}, "charges_of_unlike_sites_e": {"Ti1": 1.6, "Ti2": 1.14, "Ti3": 1.4}, "mean_basin_volumes_Å3": {"Ti": 9.8, "Si": 21.7, "N": 11.8}}, "structure": {"cell": {"a": 3.149, "b": 10.136, "c": 10.596}, "sites": [["Ti", "4a", 0, 0, 0], ["Ti", "4c", 0, 0.4185, 0.25], ["Ti", "8f", 0, 0.2629, 0.6061], ["Si", "4c", 0, 0.1081, 0.25], ["N", "8f", 0, 0.3652, 0.0615]], "relaxed_in": "r²SCAN", "starting_structure": "a calculated one from the Alexandria database"}, "ground_state": {"method": "r²SCAN", "program": "our DFT code", "energy_above_hull_meV_per_atom": 49, "magnetic_order": "none"}, "run_times": {"this_property": ["Our DFT code, r²SCAN single point with Bader charges (14 atoms, 576 k-points): 11 s on 16 vCPUs (AMD EPYC)."]}}